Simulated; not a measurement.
{"formula": "AlP", "crystal": "AlP", "space_group": "F-43m", "property": "how much a point defect lowers the lattice thermal conductivity", "of": {"defect": "W on Al's site", "site": "4a (0, 0, 0)", "charge": 1, "unpaired_electrons": 2, "guest's_distance_from_that_site_in_r²SCAN_Å": 0.0, "masses_amu": {"W": 183.8, "Al": 27.0}, "1e20_per_cm3_as_percent_of_the_atoms": 0.2}, "series": ["Defects on Al's site in AlP, at a charge of +1, as scatterers of heat", "W on Al's site in AlP, at each charge, as a scatterer of heat", "W on Al's site in different crystals, at a charge of +1, as a scatterer of heat"], "method": {"programs": "VASP 6.6.1 for the forces, phono3py 4.13 for three-phonon scattering and the Boltzmann equation, FourPhonon 1.3 for four-phonon scattering, and our own scripts for the sum over the three lowest branches, isotope scattering (by Tamura's formula), relaxations, force constants and T-matrix", "steps": ["The defect's spin and starting structure were taken from a separate search of ours in VASP, among several structures. By that search's energies in r²SCAN, set against HSE06's band edges, this is its stable charge for Fermi levels from 0.17 to 1.78 eV above the valence-band top, in a gap of 2.28 eV.", "It was relaxed in r²SCAN in supercells of 64 and 216 sites, and from r²SCAN's structure in HSE06 and in PBEsol in 64, each at that method's own lattice constants, in a uniform background charge, with its spin held. Since one k-point can distort a defect in the small supercell, r²SCAN relaxed it there with 4 symmetric ones, and the force that one alone then leaves was taken out of the other two methods' relaxations. Its distances and stretching constants are given for the large supercell in r²SCAN, and for the small one in the other two. ", "In each of those, force constants were calculated for the guest and its first neighbours, and for any far-moved or spin-bearing atoms and their neighbours, by moves of ±0.02 Å, with symmetry used for equivalent atoms. In r²SCAN's small supercell that was done for the nearest 17 atoms, out to about the second neighbours, and every method takes the outer ones' part from there. HSE06 and PBEsol take the change from the small supercell to the large one from r²SCAN. Further out, to about 11 Å, the change in the force constants comes from the defect's strain and the pure crystal's third-order constants.", "Each phonon's rate of scattering is the T-matrix's, which holds to all orders for one defect in an endless crystal (after Mingo and others, 2010). It's averaged over the defect's orientations, multiplied by the concentration, and added to the phonon's other rates. A rate that is given for a frequency is a weighted mean over the phonons within about 12% of it, each scaled to it as the fourth power (or within about 20% and as the square, for the pure crystal's). So near a sharp resonance it can be far from the rate at that very frequency. Mass and bonds interfere, so their separate parts don't add up to the whole. A resonance here is a frequency at which one scattering channel's phase shift rises through an odd multiple of π/2, where that channel scatters as strongly as it can. It may be sharp or very broad, and is counted only if the shift goes on by at least 0.1π before it falls back. The shifts are found with the crystal's spectrum smoothed over about 0.2% of its highest frequency, so a resonance that needs a sharper feature of that spectrum, such as a flat band's edge, isn't counted. In 200 tests on coarser grids of frequencies and wavevectors, 96% gave the same result within 3%. In the others the lowest resonance moved by up to 60%, or was found on only one grid.", "The pure crystal was relaxed in each method, at 0 K and with no thermal expansion. HSE06's was relaxed in r²SCAN with the hybrid's change in the forces and stress added, as found in a supercell of 64 atoms.", "Its harmonic force constants come from moving each atom by ±0.02 Å, in r²SCAN in a supercell of 216 atoms. HSE06's and PBEsol's are those, plus the method's own difference from r²SCAN in 64 atoms. Each supercell has one k-point, away from Γ, and a cutoff of 420 eV. The dipoles' long-range part has VASP's Born charges in PBEsol, and the electronic permittivity in r²SCAN from our DFT code. It's multiplied by 1.00 in HSE06 and 0.90 in PBEsol, as fitted to their distant force constants.", "Its third- and fourth-order constants were fitted to the forces in small, randomly shaken supercells, in r²SCAN and in PBEsol. HSE06 has no fit of its own. It takes r²SCAN's, with the third order multiplied by 1.00, the ratio of the two methods' cubic forces in one shaken supercell.", "The conductivity is the lattice's alone, with three-phonon, four-phonon and natural isotope scattering, and is a mean over directions unless one is named. Relaxation times were summed over a mesh of 29,791 wavevectors, except in the three lowest branches, which our own script summed over 6,000 distinct ones that crowd towards Γ. There the three- and four-phonon rates are interpolated, with the three-phonon ones near Γ calculated on meshes two and four times as fine. For longer waves than were calculated, both are taken to fall as the square of the frequency. What the full solution of the Boltzmann equation adds to the relaxation times' result was taken from a mesh of 9,261 wavevectors, and the tunnelling between branches was added."], "known_error": "This method missed our pass mark against measurements at 300 K. For 11 impurities that give few free carriers, r²SCAN's added thermal resistivity is typically off by a factor of 1.6, either way, where the mark was 1.5. The worst three are off by 2.5 to 3, and the conductivity itself typically by 22%. Of 21 pairs of their samples that differ clearly, 15 are in the right order. A twelfth impurity gave no result. It's much worse for dopants that give free carriers. For five in Si, 3C-SiC and GaN, the measured added resistivity is typically four times r²SCAN's, and can be far more, probably because the carriers' own scattering is left out. So these values aren't those of a crystal with that many free carriers. The change in the force constants is cut off beyond the nearest atoms, in every method alike. Against r²SCAN's own forces for a frozen sound wave, on ten dopants, that put the bonds' part of the scattering off by about 10% in the middle of the acoustic band, and by a typical factor of 1.5 (2.7 at worst) at the lowest frequencies tested, either way. Against published calculations of 12 defects, r²SCAN's added resistivity is within 40% for nine. For three shallow dopants it's about two to four times smaller than theirs, which we haven't explained."}, "results": {"r²SCAN": {"mean_conductivity_at_300_K_without_free_carriers_W_per_m_K": {"pure": 107, "1e17 per cm³": 106, "1e18 per cm³": 100, "1e19 per cm³": 78.1, "1e20 per cm³": 38.2, "1e21 per cm³": 11.4}, "defects_per_cm3_that_lower_it_by": {"a tenth": 1.7e+18, "half": 4.3e+19}, "with_1e20_defects_per_cm3": {"fall_at_300_K_percent": 64, "added_thermal_resistivity_at_300_K_m_K_per_kW": 17, "conductivity_at_300_K_with_part_of_the_scattering_W_per_m_K": {"the change of mass alone": 41.6, "the change of the bonds alone": 87.2}, "other_conductivities_W_per_m_K": {"at 200 K": {"pure": 195, "with_defects": 50.1}, "at 400 K": {"pure": 73.8, "with_defects": 31.4}, "at 600 K": {"pure": 44.3, "with_defects": 23.1}, "with boundaries that limit free paths to 20 nm, at 300 K": {"pure": 14.5, "with_defects": 10.4}, "with boundaries that limit free paths to 100 nm, at 300 K": {"pure": 37.5, "with_defects": 19.1}, "with boundaries that limit free paths to 1000 nm, at 300 K": {"pure": 76.3, "with_defects": 27.0}}, "below_which_half_of_the_heat_is_carried_by_relaxation_times_at_300_K": {"frequency_THz": {"pure": 3.4}, "free_path_nm": {"pure": 190}}, "mean_scattering_rates_of_phonons_at_300_K_per_ns": {"1 THz": {"by_the_defects": 1.6, "by_their_mass_alone": 1.7, "by_their_bonds_alone": 0.033, "in_the_pure_crystal": 2.7}, "1.5 THz": {"by_the_defects": 14, "by_their_mass_alone": 18, "by_their_bonds_alone": 0.18, "in_the_pure_crystal": 5.5}, "2 THz": {"by_the_defects": 150, "by_their_mass_alone": 260, "by_their_bonds_alone": 0.65, "in_the_pure_crystal": 6.9}, "3 THz": {"by_the_defects": 150, "by_their_mass_alone": 110, "by_their_bonds_alone": 4.4, "in_the_pure_crystal": 25}, "4 THz": {"by_the_defects": 86, "by_their_mass_alone": 67, "by_their_bonds_alone": 16, "in_the_pure_crystal": 40}, "6 THz": {"by_the_defects": 80, "by_their_mass_alone": 67, "by_their_bonds_alone": 29, "in_the_pure_crystal": 56}}}, "lowest_resonance": {"frequency_THz": 2.4}, "the_guest's_neighbours": [{"to": "4 P", "distance_Å": 2.37, "stretching_constant_eV_per_Å2": 10.5}], "Al's_neighbours_in_the_pure_crystal": [{"to": "4 P", "distance_Å": 2.37, "stretching_constant_eV_per_Å2": 6.3}], "principal_stiffnesses_against_moving_that_atom_alone_eV_per_Å2": {"W": [18.8, 18.8, 18.8], "Al in the pure crystal": [11.3, 11.3, 11.3]}}, "HSE06": {"mean_conductivity_at_300_K_without_free_carriers_W_per_m_K": {"pure": 107, "1e17 per cm³": 106, "1e18 per cm³": 99.0, "1e19 per cm³": 77.0, "1e20 per cm³": 38.3, "1e21 per cm³": 11.4}, "defects_per_cm3_that_lower_it_by": {"a tenth": 1.5e+18, "half": 4.3e+19}, "with_1e20_defects_per_cm3": {"fall_at_300_K_percent": 64, "added_thermal_resistivity_at_300_K_m_K_per_kW": 17, "conductivity_at_300_K_with_part_of_the_scattering_W_per_m_K": {"the change of mass alone": 41.6, "the change of the bonds alone": 85.8}, "other_conductivities_W_per_m_K": {"at 200 K": {"pure": 194, "with_defects": 50.3}, "at 400 K": {"pure": 73.2, "with_defects": 31.3}, "at 600 K": {"pure": 44.3, "with_defects": 23.0}, "with boundaries that limit free paths to 20 nm, at 300 K": {"pure": 14.3, "with_defects": 10.3}, "with boundaries that limit free paths to 100 nm, at 300 K": {"pure": 36.7, "with_defects": 18.9}, "with boundaries that limit free paths to 1000 nm, at 300 K": {"pure": 75.0, "with_defects": 26.9}}, "below_which_half_of_the_heat_is_carried_by_relaxation_times_at_300_K": {"frequency_THz": {"pure": 3.2}, "free_path_nm": {"pure": 220}}, "mean_scattering_rates_of_phonons_at_300_K_per_ns": {"1 THz": {"by_the_defects": 1.6, "by_their_mass_alone": 1.7, "by_their_bonds_alone": 0.038, "in_the_pure_crystal": 2.7}, "1.5 THz": {"by_the_defects": 16, "by_their_mass_alone": 18, "by_their_bonds_alone": 0.21, "in_the_pure_crystal": 5.5}, "2 THz": {"by_the_defects": 200, "by_their_mass_alone": 280, "by_their_bonds_alone": 0.77, "in_the_pure_crystal": 6.8}, "3 THz": {"by_the_defects": 130, "by_their_mass_alone": 100, "by_their_bonds_alone": 5.2, "in_the_pure_crystal": 24}, "4 THz": {"by_the_defects": 84, "by_their_mass_alone": 65, "by_their_bonds_alone": 20, "in_the_pure_crystal": 42}, "6 THz": {"by_the_defects": 79, "by_their_mass_alone": 65, "by_their_bonds_alone": 31, "in_the_pure_crystal": 55}}}, "lowest_resonance": {"frequency_THz": 2.3}, "the_guest's_neighbours": [{"to": "4 P", "distance_Å": 2.37, "stretching_constant_eV_per_Å2": 10.8}], "Al's_neighbours_in_the_pure_crystal": [{"to": "4 P", "distance_Å": 2.37, "stretching_constant_eV_per_Å2": 6.5}], "principal_stiffnesses_against_moving_that_atom_alone_eV_per_Å2": {"W": [18.9, 18.9, 18.9], "Al in the pure crystal": [11.4, 11.4, 11.4]}}, "PBEsol": {"mean_conductivity_at_300_K_without_free_carriers_W_per_m_K": {"pure": 84.3, "1e17 per cm³": 83.4, "1e18 per cm³": 77.9, "1e19 per cm³": 60.4, "1e20 per cm³": 31.9, "1e21 per cm³": 10.3}, "defects_per_cm3_that_lower_it_by": {"a tenth": 1.5e+18, "half": 4.6e+19}, "with_1e20_defects_per_cm3": {"fall_at_300_K_percent": 62, "added_thermal_resistivity_at_300_K_m_K_per_kW": 19, "conductivity_at_300_K_with_part_of_the_scattering_W_per_m_K": {"the change of mass alone": 35.3, "the change of the bonds alone": 67.5}, "other_conductivities_W_per_m_K": {"at 200 K": {"pure": 153, "with_defects": 43.1}, "at 400 K": {"pure": 57.6, "with_defects": 25.7}, "at 600 K": {"pure": 34.6, "with_defects": 18.5}, "with boundaries that limit free paths to 20 nm, at 300 K": {"pure": 12.0, "with_defects": 8.72}, "with boundaries that limit free paths to 100 nm, at 300 K": {"pure": 28.6, "with_defects": 15.3}, "with boundaries that limit free paths to 1000 nm, at 300 K": {"pure": 57.2, "with_defects": 21.7}}, "below_which_half_of_the_heat_is_carried_by_relaxation_times_at_300_K": {"frequency_THz": {"pure": 2.6}, "free_path_nm": {"pure": 310}}, "mean_scattering_rates_of_phonons_at_300_K_per_ns": {"1 THz": {"by_the_defects": 2.1, "by_their_mass_alone": 2.3, "by_their_bonds_alone": 0.058, "in_the_pure_crystal": 3.0}, "1.5 THz": {"by_the_defects": 24, "by_their_mass_alone": 31, "by_their_bonds_alone": 0.35, "in_the_pure_crystal": 6.0}, "2 THz": {"by_the_defects": 330, "by_their_mass_alone": 450, "by_their_bonds_alone": 1.4, "in_the_pure_crystal": 7.8}, "3 THz": {"by_the_defects": 93, "by_their_mass_alone": 69, "by_their_bonds_alone": 17, "in_the_pure_crystal": 37}, "4 THz": {"by_the_defects": 85, "by_their_mass_alone": 48, "by_their_bonds_alone": 40, "in_the_pure_crystal": 71}, "6 THz": {"by_the_defects": 70, "by_their_mass_alone": 46, "by_their_bonds_alone": 42, "in_the_pure_crystal": 87}}}, "lowest_resonance": {"frequency_THz": 2.2}, "the_guest's_neighbours": [{"to": "4 P", "distance_Å": 2.35, "stretching_constant_eV_per_Å2": 11.1}], "Al's_neighbours_in_the_pure_crystal": [{"to": "4 P", "distance_Å": 2.37, "stretching_constant_eV_per_Å2": 6.3}], "principal_stiffnesses_against_moving_that_atom_alone_eV_per_Å2": {"W": [19.1, 19.1, 19.1], "Al in the pure crystal": [10.8, 10.8, 10.8]}}}, "agreement": "At 300 K, 1e20 of these defects per cm³ lower the mean conductivity by 64% in r²SCAN, 64% in HSE06 and 62% in PBEsol. So the methods agree closely on the added resistivity, whose largest value is 1.16 times the smallest. Beside that of the Al that it replaces, the guest's mean stiffness is 66% higher in r²SCAN, 66% higher in HSE06 and 77% higher in PBEsol. In every method the change of mass alone scatters more than that of the bonds. The lowest resonance is at 2.4 THz in r²SCAN, 2.3 THz in HSE06 and 2.2 THz in PBEsol.", "structure": {"host": {"cell_in_Å": {"r²SCAN": {"a": 5.473}, "HSE06": {"a": 5.47}, "PBEsol": {"a": 5.471}}, "sites_in_r²SCAN": [["Al", "4a", 0.0, 0.0, 0.0], ["P", "4c", 0.25, 0.25, 0.25]], "starting_structure": "a measured one from the Crystallography Open Database"}, "the_guest's_place_in_r²SCAN_as_fractions_of_the_cell": [0.0, 0.0, 0.0], "nearby_atoms_in_r²SCAN_in_Å_from_the_guest_with_x_along_a_and_y_in_the_plane_of_a_and_b": [["W", 0.0, 0.0, 0.0], ["P", 1.37, 1.37, 1.37], ["P", -1.37, -1.37, 1.37], ["P", -1.37, 1.37, -1.37], ["P", 1.37, -1.37, -1.37], ["Al", 2.76, 2.76, -0.03], ["Al", -2.76, -2.76, -0.03], ["Al", -2.76, -0.03, -2.76], ["Al", 0.03, 2.76, -2.76], ["Al", 2.76, -0.03, 2.76], ["Al", 0.03, -2.76, 2.76], ["Al", 2.76, -2.76, 0.03], ["Al", -0.03, -2.76, -2.76], ["Al", 2.76, 0.03, -2.76], ["Al", -2.76, 2.76, 0.03], ["Al", -2.76, 0.03, 2.76], ["Al", -0.03, 2.76, 2.76]]}, "notes": {"on all the methods": ["These values are for this defect alone, spread at random, with no clusters or precipitates. The higher concentrations may be far more than the crystal can dissolve.", "A charged defect comes with free carriers or with other defects that balance its charge, and their own scattering is left out, as is any heat that carriers conduct. For a shallow dopant, the free carriers can scatter more than the dopant does.", "The charge's pull on the ions is included only within the supercell. In 16 tests in r²SCAN, carrying it on to 11 Å by Coulomb's law typically raised the added resistivity by about 10% (from −4 to +21%), so it's probably a little low here, unless other charges screen that pull. The rates at the lowest frequencies typically rose by half, and at most nearly threefold, while some others fell. In 56 more tests it moved the lowest resonance by over 10% in about a tenth, and at most by a factor of two.", "Scattering by the defect's spin, or by its hopping between equivalent distortions, is left out.", "Spin–orbit coupling is left out.", "In r²SCAN, the added resistivity at 1e20 per cm³ changes by 0.15% without the finest mesh of wavevectors, by relaxation times, and by 1.9% if the second neighbours' own force constants come from the strain alone.", "The pure crystal's own force constants and scattering rates were calculated once beforehand, in 86 core-hours, which the runs below leave out.", "VASP prints its BRMIX warning once in a charged cell's first, rough run, since that starts from neutral atoms' density. That one is harmless."]}, "run_times": ["r²SCAN relaxation in VASP, 2 runs (64 to 216 atoms): 545 to 1,180 s each on 32 vCPUs (AMD EPYC).", "r²SCAN relaxation in VASP (64 atoms): 105 s on 16 vCPUs (Intel Xeon).", "r²SCAN force constants in VASP (64 atoms): 715 s on 16 vCPUs (AMD EPYC).", "the change in the force constants, and the supercell's stability, 4 runs: 1 to 2 s each on 4 vCPUs (AMD EPYC, Intel Xeon).", "r²SCAN force constants in VASP, 2 runs (216 atoms): 1,509 to 3,377 s each on 32 vCPUs (AMD EPYC, Intel Xeon).", "the T-matrix, and the Boltzmann equation in phono3py, 3 runs: 317 to 543 s each on 16 vCPUs (AMD EPYC, Intel Xeon).", "the scattering's phase shifts, for any resonances, 3 runs: 88 to 89 s each on 16 vCPUs (AMD EPYC).", "HSE06 relaxation in VASP (64 atoms): 569 s on 16 vCPUs (AMD EPYC).", "HSE06 single point, with the orbitals' phases, in VASP (64 atoms): 302 s on 16 vCPUs (Intel Xeon).", "HSE06 force constants in VASP, 2 runs (64 atoms): 1,282 to 1,763 s each on 16 vCPUs (AMD EPYC, Intel Xeon).", "PBEsol relaxation in VASP (64 atoms): 107 s on 16 vCPUs (AMD EPYC).", "PBEsol force constants in VASP (64 atoms): 381 s on 16 vCPUs (Intel Xeon)."]}